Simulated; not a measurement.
{"subject": "Diffusion of one Mg adatom on θ-TaN(0001), with a full layer of NH in the places of the next N", "series": ["Adatoms on θ-TaN(0001), with a full layer of NH in the places of the next N, in which the adatom changes"], "substrate": "The cell has Ta₄₈H₁₂N₄₈ and one adatom, in 10.15 × 10.15 Å at 120°, and is 26.4 Å high. The slab was cut from the bulk crystal, with 7 atomic layers, and Ta outermost on both sides before its top was covered. The lowest 3 are held at the bulk's places. Its lattice constants are r²SCAN+rVV10's. θ-TaN has the structure of WC, and isn't the usual hexagonal phase, ε. Barrier films are mostly cubic or amorphous. The full, ordered layer is an idealised ending. The clean slab was relaxed in each semilocal method, also from one random shake, which found nothing lower by over 0.02 eV.", "method": {"rev-vdW-DF2": "Plane-wave PAW in the DFT code, with a cutoff of 510 eV (the middle of a smooth one), 3 × 3 k-points centred on Γ, Gaussian smearing of 0.15 eV extrapolated to zero, and a dipole correction. Spin is collinear, with a free moment. Each site and saddle is converged to 0.03 eV/Å on DFT's own forces, and each saddle's DFT curvature along its path is negative or nearly zero, unless a doubt says otherwise. Forces had an SCF tolerance of 1e-6 eV an atom, which is looser than the default. Each energy had the default, and the program's search for lower electronic states. In a magnetic slab that search keeps the order of the slab's moments.", "r²SCAN+rVV10": "Converged in the same way in the same cell, with a cutoff of 510 eV. Its points began at rev-vdW-DF2's, and it had no search of its own for other sites or paths.", "RPBE": "Converged in the same way in the same cell, with a cutoff of 510 eV. Its points began at rev-vdW-DF2's, and it had no search of its own for other sites or paths.", "search": "The learned potential PET-MAD-S v1.6.0, corrected to this case's 17 rev-vdW-DF2 points, proposed the structures. From 6 unlike places it found 4 sites and traced 2 paths between sites. Exchange with the surface's atoms isn't covered. Every energy here is DFT's, but which sites a saddle joins, and the stability of each point in other directions, rest on that corrected potential. Two uncorrected potentials also relaxed starts on and between the surface's caps, and gave no new low site.", "left_out": "The energies have no zero-point or thermal part, and no spin–orbit coupling. The cell is neutral, and the surface has no defects but those named."}, "known_errors": ["Against 87 measured barriers on flat faces, mostly of metals, r²SCAN+rVV10's median error is 26% (0.08 eV), more often too high than too low, which misses our mark of 20%. Between cases that share an adatom or a substrate and differ by over 0.1 eV, it has the right order in 169 of 186 pairs, with a mean error of 47% of the mean difference. The measurements have errors too, and those of different laboratories sometimes differ severalfold. Only 9 of them aren't on metals (Ge(001), Si(001), TiO2(110), graphene), and there the median error is 31% (0.09 eV), or 26% in PBEsol.", "Against 26 measured adsorption energies of metal atoms, nearly all on metals, r²SCAN+rVV10's median error is 26% (0.53 eV; always guessing the measured median gives 15%), and it binds too strongly in 21. That misses our mark of 10%.", "A harder search from other starts, begun on another potential, was made for 19 random cases of this sort (4 slower ones, on the less symmetric faces above all, had not ended, and may do worse). It changed 1 of 18 barriers by over 0.03 eV (+0.12 eV), and 3 more had a value in only one of the searches. Rearranged structures are only met by chance, and it met one over 0.1 eV below the usual search's lowest in 4 of those cases. In one its lowest site was 0.1 eV (3%) lower.", "Thicker or wider slabs of this sort weren't tried with an adatom."], "meanings": "An adsorption energy is from the clean slab and the free atom, and is negative where the atom binds. A barrier for hopping is the highest saddle on the lowest route that was found from the adatom's lowest site to a copy of it, less that site's energy. A structure counts as rearranged, and not as a site, if an atom of the slab has left its place, or if the adatom lies over 2 Å below where it would touch the slab from above (by covalent radii). Hydrogen isn't counted in that height, and at a site the hydrogens may have turned, and one may have left its atom, by up to 4.2 Å.", "doubts": ["Some of these results are doubtful; see the notes after them."], "energies_eV": {"barrier for hopping, in the easiest direction": {"rev-vdW-DF2": 0.629, "r²SCAN+rVV10": 0.692, "RPBE": 0.574}, "adsorption energy at the search's lowest site": {"rev-vdW-DF2": -1.52, "r²SCAN+rVV10": -2.036, "RPBE": -1.046}, "adsorption energy in a structure with a surface bond to H opened": {"rev-vdW-DF2": -1.539, "r²SCAN+rVV10": -1.989, "RPBE": -1.216}}, "agreement_between_methods": ["The barrier for hopping spans 0.118 eV among these 3 methods, or 19% of their mean size.", "The adsorption energy spans 0.990 eV among these 3 methods, or 65% of their mean size.", "The adsorption energy in a structure with a surface bond to H opened spans 0.773 eV among these 3 methods, or 49% of their mean size.", "They agree on the sign of each energy that more than one of them gives."], "rates_per_second": {"about": "At 25, 100, 250 and 400 °C, for crossing one copy of that saddle from the site that its barrier counts from, by transition-state theory with no tunnelling or recrossing. Every method takes rev-vdW-DF2's prefactors, which treat the adatom alone, on a held slab, as a quantum harmonic oscillator. The prefactors haven't been checked against measurements, and an error of 0.1 eV in a barrier changes a rate 49-fold at 25 °C and 5.6-fold at 400 °C.", "hopping, in the easiest direction": {"prefactor": "1.1e13, 1.0e13, 1.0e13, 9.9e12 (from vibrations of 8.6, 9.2 and 9.2 THz at the site, and 8.4 and 9.0 THz across the saddle)", "rev-vdW-DF2": "2.5e2, 3.3e4, 8.7e6, 1.9e8", "r²SCAN+rVV10": "2.1e1, 4.6e3, 2.2e6, 6.5e7", "RPBE": "2.1e3, 1.8e5, 3.0e7, 5.0e8", "fastest_over_slowest": "99, 39, 14, 7.6"}}, "routes_in_rev-vdW-DF2": {"barrier for hopping, in the easiest direction": "Routes of this height span the whole plane. On the corrected potential one of them has 2 moves, of 1.7 and 1.7 Å, and advances by (2.5, 1.5) Å."}, "sites_and_saddles_in_rev-vdW-DF2": {"lowest site": {"nearest_neighbours_A": "3 N at 2.05, 3 H at 2.37, 3 Ta at 3.00", "height_over_the_clean_slab's_outermost_atom_A": 0.23, "most_displaced_atom_of_the_slab": "H, by 0.66 Å", "adatom's_Bader_charge_e": 1.28, "adatom's_Hirshfeld_moment_muB": 0.32, "cell's_moment_muB": 0.37, "change_in_the_work_function_eV": -0.16, "atoms_around_the_adatom_A": "Mg 0.00 0.00 0.00; N -0.85 1.47 -1.14; N 1.70 0.00 -1.14; N -0.85 -1.47 -1.14; H 2.35 0.00 -0.34; H -1.17 -2.03 -0.34; H -1.17 2.03 -0.34; Ta -1.71 0.00 -2.47; Ta 0.85 1.48 -2.47; Ta 0.85 -1.48 -2.47; H 1.72 -2.98 -0.22; H 1.72 2.98 -0.22; H -3.44 0.00 -0.22; N 1.70 -2.95 -1.24; N -3.40 0.00 -1.24; N 1.70 2.95 -1.24"}, "saddle of the hop": {"energy_over_the_lowest_site_eV": 0.629, "nearest_neighbours_A": "2 N at 2.09, 2 H at 2.27, 1 H at 2.52, 1 N at 2.65, 1 Ta at 2.80", "height_over_the_clean_slab's_outermost_atom_A": 0.5, "most_displaced_atom_of_the_slab": "H, by 0.70 Å", "adatom's_Bader_charge_e": 1.0, "adatom's_Hirshfeld_moment_muB": 0.61, "cell's_moment_muB": 0.73, "change_in_the_work_function_eV": 0.19, "adatom's_rough_share_of_the_motion_along_the_path": 0.78, "atoms_around_the_adatom_A": "Mg 0.00 0.00 0.00; N 1.10 -1.06 -1.42; N -1.47 0.42 -1.42; H -2.02 0.81 -0.64; H 1.71 -1.35 -0.64; H 1.24 2.14 -0.47; N 1.10 1.91 -1.47; Ta 0.26 0.45 -2.75; H -1.49 -2.57 -0.49; N -1.45 -2.51 -1.51; Ta 0.25 -2.49 -2.76; Ta -2.28 -1.03 -2.76; H 3.66 0.44 -0.50; H -1.45 3.39 -0.50; N 3.64 0.44 -1.52; N -1.44 3.37 -1.52; Ta 2.79 -1.02 -2.78; Ta -2.28 1.91 -2.78; H 1.09 -3.98 -0.50; H -3.99 -1.04 -0.50"}, "other site 1": {"energy_over_the_lowest_site_eV": 0.571, "nearest_neighbours_A": "3 N at 2.20, 3 H at 2.27, 1 Ta at 2.69", "height_over_the_clean_slab's_outermost_atom_A": 0.45, "most_displaced_atom_of_the_slab": "H, by 0.53 Å", "adatom's_Bader_charge_e": 1.03, "adatom's_Hirshfeld_moment_muB": 0.59, "cell's_moment_muB": 0.72, "change_in_the_work_function_eV": 0.18, "atoms_around_the_adatom_A": "Mg 0.00 0.00 0.00; N 0.86 1.49 -1.38; N 0.86 -1.49 -1.38; N -1.72 0.00 -1.38; H -2.22 0.00 -0.48; H 1.11 -1.92 -0.48; H 1.11 1.92 -0.48; Ta 0.00 0.00 -2.69; H -1.71 2.96 -0.44; H 3.42 0.00 -0.44; H -1.71 -2.96 -0.44; N 3.39 0.00 -1.47; N -1.70 2.94 -1.47; N -1.70 -2.94 -1.47; Ta 2.54 1.45 -2.71; Ta 2.54 -1.45 -2.71; Ta -0.01 2.92 -2.71; Ta -2.53 1.47 -2.71; Ta -0.01 -2.92 -2.71; Ta -2.53 -1.47 -2.71"}, "structure with a surface bond to H opened": {"found": "Apart from the search, by a relaxation that began with the atom inside such a bond. Here one N–H bond has gone from 1.02 to 3.54 Å, with that H 1.73 Å from the adatom. Any other method relaxed this structure.", "nearest_neighbours_A": "1 H at 1.73, 1 N at 2.03, 2 N at 2.19, 1 H at 2.30, 1 H at 2.31, 2 Ta at 3.01, 1 Ta at 3.17", "height_over_the_clean_slab's_outermost_atom_A": 0.29, "most_displaced_atom_of_the_slab": "H, by 2.66 Å, with its neighbours 1 Mg at 1.73 Å", "adatom's_Hirshfeld_moment_muB": 0.0, "atoms_around_the_adatom_A": "Mg 0.00 0.00 0.00; H 0.14 0.21 1.72; N -0.76 -1.31 -1.35; N 1.80 0.18 -1.24; N -0.75 1.64 -1.24; H 2.27 0.19 -0.33; H -0.97 2.07 -0.33; Ta 0.94 -1.29 -2.55; Ta -1.59 0.17 -2.55; Ta 0.95 1.65 -2.54; H 1.82 -2.78 -0.29; H -3.32 0.18 -0.29; N 1.81 -2.77 -1.31; N -3.31 0.19 -1.31; H 1.81 3.13 -0.28; N 1.80 3.12 -1.30; Ta -1.57 -2.72 -2.53"}}, "clean_surface": {"work_function_eV": {"rev-vdW-DF2": 3.18, "r²SCAN+rVV10": 2.89, "RPBE": 2.87}, "top_layer's_d_band_centre_from_the_Fermi_level_eV": {"rev-vdW-DF2": {"Ta": 2.07}}, "largest_Hirshfeld_moment_of_an_atom_muB": {"rev-vdW-DF2": 0.0, "r²SCAN+rVV10": 0.32, "RPBE": 0.0}}, "free_atom": {"moment_muB": {"rev-vdW-DF2": 0.0, "r²SCAN+rVV10": 0.0, "RPBE": 0.0}}, "notes_on_the_results": {"doubts": ["The search's lowest site opens no bond of the surface's caps. A separate start, with the atom inside one of the surface's bonds to H, ended with one N–H bond open, 0.02 eV lower in rev-vdW-DF2. In RPBE it's over 0.05 eV lower. That is only a local minimum, and other such structures, which can be far lower, weren't sought.", "For the lowest site, saddle of the hop and clean slab, the program warned in r²SCAN+rVV10 that a lower magnetic order may exist.", "The clean slab is magnetic in r²SCAN+rVV10 (up to 0.32 μB on an atom), but not in rev-vdW-DF2 and RPBE. That magnetism may be an error of the functional, which its values then carry."]}, "run_times": ["r²SCAN+rVV10 relaxation of a clean slab (108 atoms): 7,607 s on 16 vCPUs (AMD EPYC).", "rev-vdW-DF2 relaxation of a clean slab, 2 runs (108 atoms): 105 to 492 s each on 16 vCPUs (AMD EPYC).", "search for sites and paths on the learned potential PET-MAD-S v1.6.0 (109 atoms): 194 s on 8 vCPUs (AMD EPYC).", "rev-vdW-DF2 single points that steer the search in the DFT code, 2 runs (109 atoms): 333 to 405 s each on 16 vCPUs (AMD EPYC, Intel Xeon).", "search for sites and paths on the learned potential PET-MAD-S v1.6.0, corrected to the DFT points so far, 2 runs (109 atoms): 272 to 341 s each on 8 vCPUs (AMD EPYC).", "rev-vdW-DF2 points that settle a minimum, and its search for lower states, in the DFT code, 2 runs (109 atoms): 2,637 to 6,742 s each on 16 vCPUs (Intel Xeon).", "rev-vdW-DF2 points that settle a saddle, and its search for lower states, in the DFT code (109 atoms): 4,912 s on 16 vCPUs (Intel Xeon).", "search for sites between the caps, on the learned potential PET-MAD-S v1.6.0 (109 atoms): 73 s on 16 vCPUs (Intel Xeon).", "search for sites between the caps, on the learned potential PET-OMat-S v1.0.0 (109 atoms): 44 s on 16 vCPUs (Intel Xeon).", "rev-vdW-DF2 single point of a clean slab, with the search for lower states, in the DFT code (108 atoms): 520 s on 16 vCPUs (AMD EPYC).", "rev-vdW-DF2 states of a free atom in the DFT code (1 atoms): 17 s on 8 vCPUs (AMD EPYC).", "rev-vdW-DF2 points that settle a minimum, and its search for lower states, in the DFT code (109 atoms): 163 s on one H100.", "r²SCAN+rVV10 points that settle a minimum, and its search for lower states, in the DFT code (109 atoms): 199 s on one H100.", "RPBE relaxation of a clean slab, 2 runs (108 atoms): 105 to 1,161 s each on 16 vCPUs (AMD EPYC).", "RPBE points that settle a minimum, and its search for lower states, in the DFT code (109 atoms): 55 s on one H100.", "rev-vdW-DF2 single points for the adatom's vibrations in the DFT code, 2 runs (109 atoms): 999 to 1,076 s each on 16 vCPUs (AMD EPYC, AMD EPYC 9755).", "r²SCAN+rVV10 single point of a clean slab, with the search for lower states, in the DFT code (108 atoms): 3,255 s on 16 vCPUs (AMD EPYC).", "r²SCAN+rVV10 states of a free atom in the DFT code (1 atoms): 47 s on 8 vCPUs (AMD EPYC).", "r²SCAN+rVV10 points that settle a minimum, and its search for lower states, in the DFT code (109 atoms): 5,184 s on 32 vCPUs (Intel Xeon).", "r²SCAN+rVV10 points that settle a saddle, and its search for lower states, in the DFT code (109 atoms): 2,255 s on 32 vCPUs (Intel Xeon).", "RPBE single point of a clean slab, with the search for lower states, in the DFT code (108 atoms): 1,010 s on 16 vCPUs (AMD EPYC).", "RPBE states of a free atom in the DFT code (1 atoms): 10 s on 8 vCPUs (AMD EPYC).", "RPBE points that settle a minimum, and its search for lower states, in the DFT code (109 atoms): 2,382 s on 16 vCPUs (Intel Xeon).", "RPBE points that settle a saddle, and its search for lower states, in the DFT code (109 atoms): 826 s on 16 vCPUs (AMD EPYC)."]}